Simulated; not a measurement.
{"formula": "Y2O2(CN2)", "space_group": "P6_3/mmc", "property": "Seebeck coefficient against doping and temperature", "of": {"carriers": "electrons"}, "method": {"name": "Boltzmann equation at a constant relaxation time, on HSE06's bands with spin–orbit coupling, as our own script fitted them to its levels and r²SCAN's", "program": "The DFT code and BoltzTraP2 26.3.1", "known_error": "In our only tests with gaps over 1 eV in r²SCAN, on three oxides and TiCoSb, whose gaps reach 2.2 eV, it fell short of all 14 measured coefficients, typically by a third. Our checks add no k-points between the lines that a note describes, so a value can occasionally be off by several times what they show, above all where many bands cross near an edge, as in a supercell."}, "notes": ["Each mass is that of one parabolic band with as many electrons and the same conductivity or Seebeck coefficient.", "The values without an axis are for grains of all orientations side by side.", "While one sign of carrier conducts, the coefficient depends on how the relaxation time changes with energy, and not on its length. The second set of values has scattering in proportion to the density of states, which in doped crystals missed measurements by more, nearly always falling short, and sometimes had the wrong sign.", "Doping only moves the Fermi level in the static crystal's bands, which is crude at 10²¹ per cm³. Phonon drag and polarons are left out, and whether the crystal can be so doped or so heated isn't calculated.", "The remaining notes are on the crystal's structure and ground state.", "The gap in r²SCAN is typically 20 to 30% too narrow, by our tests."], "caution": "Some of these results are doubtful; see the notes after them.", "structure": {"cell": {"a": 3.707, "c": 16.368}, "sites": [["Y", "4f", "1/3", "2/3", 0.0887], ["C", "2b", 0, 0, 0.25], ["O", "4f", "1/3", "2/3", 0.5516], ["N", "4e", 0, 0, 0.175]], "relaxed_in": "r²SCAN", "starting_structure": "a calculated one from the Materials Project"}, "values": {"net_doping_per_cm3": [1e+18, 1e+19, 1e+20, 1e+21], "seebeck_coefficient_microvolt_per_K": {"300 K": [-469, -274, -109, -32], "600 K": [-565, -368, -184, -71], "900 K": [-628, -431, -241, -107]}, "seebeck_coefficient_with_scattering_by_density_of_states_microvolt_per_K": {"300 K": [-418, -225, -66, 21], "600 K": [-506, -309, -128, 4], "900 K": [-560, -362, -173, -18]}, "seebeck_coefficient_by_axis_microvolt_per_K": {"a": {"300 K": [-471, -277, -113, -31], "600 K": [-570, -374, -189, -70], "900 K": [-633, -436, -246, -105]}, "c": {"300 K": [null, null, null, null], "600 K": [null, null, null, null], "900 K": [null, null, null, null]}}, "conductivity_over_relaxation_time_1e18_per_ohm_m_s": {"300 K": [0.036, 0.35, 3.4, 24], "600 K": [0.033, 0.33, 3.1, 23], "900 K": [0.029, 0.29, 2.8, 21]}, "conductivity_over_relaxation_time_by_axis_1e18_per_ohm_m_s": {"a": {"300 K": [0.044, 0.44, 4.3, 33], "600 K": [0.042, 0.42, 4.1, 32], "900 K": [0.039, 0.39, 3.8, 29]}, "c": {"300 K": [null, null, null, null], "600 K": [null, null, null, null], "900 K": [null, null, null, null]}}, "fermi_level_above_the_conduction_band_bottom_eV": {"300 K": [-0.08, -0.01, 0.08, 0.35], "600 K": [-0.21, -0.09, 0.05, 0.33], "900 K": [-0.37, -0.19, 0.01, 0.29]}, "conductivity_mass_in_electron_masses": {"300 K": [0.79, 0.79, 0.84, 1.2], "600 K": [0.86, 0.86, 0.9, 1.2], "900 K": [0.96, 0.96, 1.0, 1.3]}, "seebeck_mass_in_electron_masses": {"300 K": [0.83, 0.83, 0.86, 1.1], "600 K": [0.87, 0.87, 0.9, 1.2], "900 K": [0.95, 0.95, 0.98, 1.3]}, "highest_power_factor_over_relaxation_time_1e10_W_per_m_K2_s": {"300 K": 4.0, "600 K": 12, "900 K": 25}, "doping_at_that_power_factor_per_cm3": {"300 K": 7e+19, "600 K": 1e+21, "900 K": 1e+21}, "seebeck_coefficient_at_that_power_factor_microvolt_per_K": {"300 K": -127, "600 K": -71, "900 K": -107}, "with_a_coefficient_of_at_least_100_microvolt_per_K": {"highest_power_factor_over_relaxation_time_1e10_W_per_m_K2_s": {"600 K": 11}, "doping_at_that_power_factor_per_cm3": {"600 K": 2e+20}, "seebeck_coefficient_at_that_power_factor_microvolt_per_K": {"600 K": -135}}, "gap_of_these_bands_eV": 5.18}, "ground_state": {"method": "r²SCAN", "program": "dft", "energy_above_hull_meV_per_atom": 0, "magnetic_order": "none"}, "notes_on_the_results": {"notes": ["The bands are r²SCAN's, corrected by a fit to HSE06's own levels at 37 k-points. Near the edges the fit misses a point that is left out of it by about 1 meV, on average.", "The bands have a gap of 5.18 eV, against a gap of 4.35 eV in r²SCAN with spin–orbit coupling.", "The sums count the calculated bands' states within 1.2 eV of the band edges, with BoltzTraP2's limit on the Fermi function's argument (fd._FD_XMAX) set to 60. For the second set, our script finds the mean squared velocity at each energy in bins of 0.005 meV, on up to eight randomly shifted k-meshes.", "BoltzTraP2 interpolated the bands from 126 k-points that symmetry leaves distinct, and misses further points near the edges by about 2 meV. The crystal's lattice planes lie up to 16.4 Å apart, so each k-point near a band edge was put on a line of 12 across the zone, at right angles to those planes. As a check, the sums were repeated with lines of half as many, and with a Fourier series that is smoother from one line to the next, each time with other random shifts. That changes the given tables of Seebeck coefficients and conductivities by 5% or less, with a coefficient's size taken as at least 86 μV/K and at most 500. Any that it changes by over 5%, or doesn't give, is null, as is an axis's coefficient wherever its conductivity is. So is any mass or power factor that rests on one, or itself changes by over 10%, or whose best doping isn't settled.", "The highest power factor is sought among the dopings of 10¹⁷ to 10²¹ per cm³ that give the coefficient the carriers' own sign, and leave the Fermi level within 0.5 eV of the gap. At 600 and 900 K it is still rising at one of those limits. At 600 K its coefficient is under 100 μV/K in size, so the carriers' own conduction of heat would leave a poor thermoelectric."]}, "run_times": {"this_property": ["r²SCAN+SOC single point with band energies, 3 runs (14 atoms, 72 k-points): from 5 s (bands at 5 k-points) to 18 s (bands at 58 k-points) on 16 vCPUs (AMD EPYC), summing to 35 s.", "Gaussian-process model of a hybrid's correction to the bands, 3 runs: 1 s each on 4 vCPUs (AMD EPYC), summing to 3 s.", "HSE06+SOC single point with band energies, 2 runs (14 atoms, 25 k-points, light settings): 75 s (bands at 14 k-points) and 85 s (bands at 18 k-points) on 16 vCPUs (AMD EPYC).", "r²SCAN+SOC single point with band energies (14 atoms, 72 k-points, bands at 91 k-points): 43 s on 16 vCPUs (Intel Xeon).", "BoltzTraP2, band interpolation and Boltzmann transport, 3 runs (14 atoms, 9 bands): from 25 s (126 irreducible k-points) to 30 s (72 irreducible k-points) on 4 vCPUs (AMD EPYC), summing to 84 s.", "Together these used 69 vCPU-minutes."]}}